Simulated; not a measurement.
{"formula": "C10H15LiO2S", "space_group": "P-1", "property": "spin–orbit splittings at the band edges", "method": {"name": "r²SCAN with spin–orbit coupling", "program": "dft", "known_error": "In our tests on 11 semiconductors with no atom heavier than tellurium, r²SCAN's split-off energies were typically 5% under the measured ones (in Carrier and Wei, arXiv:cond-mat/0403409), while its gaps are usually too narrow, and its spin splittings have had only one test against measurement (Sakano et al., arXiv:1205.3005)."}, "notes": ["The bands, and so the gap, were made self-consistent with spin–orbit coupling, with no atom moved.", "The crystal has an inversion, which with time reversal keeps every level twofold, so no band's spins are split.", "Coordinates of k are in the reciprocal axes of the conventional cell.", "The remaining notes are on the crystal's structure and ground state.", "In a crystal of molecules, the gap in r²SCAN+rVV10 was typically 35 to 45% narrower than by G₀W₀ in our tests."], "structure": {"cell": {"a": 8.164, "b": 8.022, "c": 9.783, "alpha": 100.91, "beta": 108.53, "gamma": 112.99}, "sites": [["Li", "2i", 0.0889, 0.4276, 0.4558], ["H", "2i", 0.0498, 0.0345, 0.1509], ["H", "2i", 0.0723, 0.7199, 0.0688], ["H", "2i", 0.0762, 0.2712, 0.1717], ["H", "2i", 0.1223, 0.119, 0.6829], ["H", "2i", 0.1496, 0.95, 0.5568], ["H", "2i", 0.2736, 0.8628, 0.959], ["H", "2i", 0.2821, 0.09, 0.0185], ["H", "2i", 0.3175, 0.4489, 0.0541], ["H", "2i", 0.3368, 0.8856, 0.4554], ["H", "2i", 0.3602, 0.7606, 0.2988], ["H", "2i", 0.3781, 0.9284, 0.7731], ["H", "2i", 0.3782, 0.247, 0.4941], ["H", "2i", 0.4397, 0.1736, 0.8573], ["H", "2i", 0.4381, 0.1442, 0.3512], ["H", "2i", 0.4526, 0.3761, 0.3767], ["C", "2i", 0.0078, 0.868, 0.8205], ["C", "2i", 0.0173, 0.3441, 0.8748], ["C", "2i", 0.0616, 0.6481, 0.2749], ["C", "2i", 0.0751, 0.4467, 0.6724], ["C", "2i", 0.145, 0.9921, 0.6676], ["C", "2i", 0.2192, 0.4324, 0.9419], ["C", "2i", 0.2318, 0.9643, 0.9184], ["C", "2i", 0.2797, 0.7413, 0.371], ["C", "2i", 0.3207, 0.0238, 0.8065], ["C", "2i", 0.4753, 0.2797, 0.4361], ["O", "2i", 0.021, 0.1688, 0.3373], ["O", "2i", 0.3232, 0.6246, 0.4554], ["S", "2i", 0.3033, 0.525, 0.8179]], "relaxed_in": "r²SCAN+rVV10", "starting_structure": "a measured one from the Crystallography Open Database"}, "values": {"r²SCAN_gap_without_the_coupling_eV": 4.22, "r²SCAN_gap_with_the_coupling_eV": 4.22, "valence_top_at": "zone-boundary point k = (0.5, −0.5, 0)", "conduction_bottom_at": "near k = (−0.5, 0.21, 0.04)", "valence_spin_splitting_meV": 0, "valence_spin_splitting_coefficient_α_eV_Å": 0, "conduction_spin_splitting_meV": 0, "conduction_spin_splitting_coefficient_α_eV_Å": 0}, "ground_state": {"method": "r²SCAN+rVV10", "program": "dft", "energy_above_hull_meV_per_atom": 227, "magnetic_order": "none"}, "notes_on_the_results": {"notes": ["Without the coupling, the valence edge at the zone-boundary point k = (0.5, −0.5, 0) has three levels within 114 meV. With it, the second pair of levels there lies 55 meV lower than the first, and the third 114 meV lower. The closest fit to one threefold level has a split-off energy of under 1 meV. That doesn't count as a value, since unrelated levels can fit so small an energy by chance.", "Without the coupling, the conduction edge isn't a threefold level that lies clear of the other bands, so it gets no split-off energy."]}, "run_times": {"this_property": ["r²SCAN single point, 2 runs (58 atoms): 5 s (18 k-points) and 22 s (100 k-points) on 16 vCPUs.", "r²SCAN single point with band energies, 2 runs (58 atoms, 18 k-points): 9 s (bands at 38 k-points) and 17 s (bands at 98 k-points) on 16 vCPUs (AMD EPYC).", "r²SCAN+SOC single point with band energies (58 atoms, 18 k-points, with a search for the band edges over many further k-points): 18 s on 16 vCPUs (AMD EPYC).", "Together these used 19 vCPU-minutes."]}}